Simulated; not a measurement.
{"formula": "RbCu2ThCl8", "space_group": "P-1", "property": "band gap", "method": {"name": "HSE06, without phonons or spin–orbit coupling, but for the values that name the coupling", "program": "dft", "known_error": "In our tests on 44 magnetic insulators of 3d metals, HSE06 missed the measured gap, mostly an edge of absorption, by 0.7 eV on average, and was usually too wide."}, "notes": ["Whether the gap is direct is judged in the zone of the magnetic cell, which is twice as large as the crystal's primitive cell and folds its bands.", "That is with the moments along c, and is only an estimate, since a magnet's band edges may be other states in the two methods.", "The remaining notes are on the crystal's structure and ground state.", "r²SCAN binds monovalent Cu in halides too weakly against divalent Cu and the metal, by 0.3 to 0.5 eV for each Cu atom in our tests against measurement. So it makes the real CuCl, CuBr and CuI unstable, and halides with less Cu too stable.", "r²SCAN+rVV10 can choose the wrong magnetic order, or give one to a crystal that really has none."], "caution": "The crystal's structure or ground state is in some doubt; see the notes after the results.", "values": {"band_gap_eV": 0.88, "gap_type": "direct", "least_direct_gap_eV": 0.88, "band_gap_with_spin_orbit_eV": 0.88, "sizes_of_the_largest_moments_within_atomic_spheres_μB": {"Cu": 0.34, "Cl": 0.1}}, "structure": {"cell": {"a": 6.946, "b": 6.554, "c": 8.91, "alpha": 59.97, "beta": 83.19, "gamma": 70.99}, "sites": [["Rb", "1a", 0, 0, 0], ["Cu", "2i", 0.4456, 0.08, 0.1402], ["Th", "1b", 0, 0, 0.5], ["Cl", "2i", 0.1989, 0.6648, 0.4094], ["Cl", "2i", 0.1563, 0.3117, 0.2079], ["Cl", "2i", 0.3701, 0.2751, 0.8508], ["Cl", "2i", 0.3195, 0.8869, 0.7049]], "relaxed_in": "r²SCAN+rVV10", "starting_structure": "a calculated one from the Alexandria database"}, "ground_state": {"method": "r²SCAN+rVV10", "program": "dft", "energy_above_hull_meV_per_atom": 100, "band_gap_eV": 0.35, "band_gap_with_spin_orbit_eV": 0.35, "magnetic_order": "antiferromagnetic"}, "notes_on_the_results": {"notes": ["Spin–orbit coupling doesn't change the gap in r²SCAN+rVV10 on this structure, and so is taken not to change HSE06's.", "The coupling changes the ground state's gap by at most a third, and on average narrows its direct gaps by under a third of the least one, so the bands are taken not to be inverted by it.", "The remaining notes are on the crystal's structure and ground state.", "The crystal's relaxation moved far from the starting structure.", "The crystal's strongest bonds, judged by their lengths, formed layers before its relaxation, and now form a three-dimensional network."]}, "run_times": {"this_property": ["HSE06 single point with band energies, 2 runs (24 atoms, 12 k-points, bands at 8 k-points, spin-polarised): 70 s to 1.8 min each on 32 vCPUs (Intel Xeon).", "PBEsol+U single point, 2 runs (24 atoms, 6 k-points, spin-polarised): 10 to 11 s each on 4 vCPUs (Intel Xeon).", "PBEsol+U search for the lowest filling of the orbitals (24 atoms, 6 k-points, spin-polarised, light settings): 12 s on 4 vCPUs (Intel Xeon).", "Together these used 96 vCPU-minutes."]}}